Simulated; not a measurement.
{"formula": "Ba2Sr2Pd", "space_group": "P4/mmm", "property": "optical response and colour of a metal", "method": {"name": "r²SCAN", "program": "dft", "known_error": "In our tests on 21 metals, its reflectance near 633 nm missed the measured one by 4 percentage points in the median, but by 19 to 28 in copper, TiN and AuAl₂, and in an earlier test by 38 in VN."}, "notes": ["The spectrum is that of independent particles, without local fields or spin–orbit coupling. The free electrons' damping isn't calculated, but taken as 0.1 eV. The transitions between bands are smeared by 0.1 eV, and their lifetimes, which would smooth peaks and dips, are left out.", "A reflectance is a flat surface's at normal incidence, and the colour is that of its mirror reflection in daylight. They and ε are means over polarisations. The film is free-standing and has that mean ε, and the sunlight is AM1.5G. The sphere is far smaller than the wavelength, and a value for a range is a mean over photon energy. The dip is the lowest clear local minimum from 390 to 750 nm, and its place is only rough.", "The lowest plasmon is taken as the first energy at which ε₁ rises through zero with an ε₂ under 2, or under 5 if that zero is sharp. The strongest peak of energy loss can lie far higher."], "values": {"unscreened_plasma_energy_of_free_electrons_eV": 2.57, "polarisation_of_plasmon_and_onset": "none, as they are those of the mean ε", "lowest_plasmon_eV": 5.36, "interband_onset_eV": null, "reflectance_percent": {"450 nm": 32, "550 nm": 56, "633 nm": 67, "650 nm": 65}, "permittivity_at_633_nm": {"ε1": -8.2, "ε2": 7.3}, "dip_in_reflectance": {"wavelength_nm": 460, "reflectance_percent": 30}, "interband_ε2": {"0.5 eV": 36, "0.75 eV": 33, "1 eV": 26, "1.25 eV": 17, "1.5 eV": 16, "2 eV": 6.1, "3 eV": 5.6, "5 eV": 1.8}, "plasmonic_quality_−ε1/ε2_at_633_nm": 1.1, "colour_CIELAB": {"L*": 80, "a*": 4, "b*": 25, "C*": 26}, "sunlight_absorbed_by_an_opaque_piece_percent": 43, "daylight_through_a_10_nm_film_percent": 60, "width_of_hyperbolic_range_eV": 0.0, "absorption_of_a_small_sphere_in_water_um2_per_um3": {"400 to 700 nm": 44, "700 to 1350 nm": 8.5}, "mean_interband_ε2_from_800_to_2500_nm": 25}, "structure": {"cell": {"a": 6.351, "c": 6.206}, "sites": [["Ba", "2e", 0, 0.5, 0.5], ["Sr", "1a", 0, 0, 0], ["Sr", "1c", 0.5, 0.5, 0], ["Pd", "1b", 0, 0, 0.5]], "relaxed_in": "r²SCAN", "starting_structure": "a calculated one from the Alexandria database"}, "ground_state": {"method": "r²SCAN", "program": "dft", "energy_above_hull_meV_per_atom": 29, "magnetic_order": "none"}, "notes_on_the_results": {"notes": ["The free electrons' plasma energy is 2.57 eV (2.5 across c and 2.6 along c). With the transitions between bands, the lowest plasmon lies at 5.36 eV, where the mean ε₁ rises through zero and ε₂, with the free electrons' part, is 1.7. By axis, the lowest plasmons are: 5.64 eV (a zero at 0.52 eV is too damped) across c and 4.97 eV (a zero at 2.67 eV is too damped) along c.", "Up to 8 eV, the mean ε₂ of the transitions between bands has a local peak of 6.0 at 2.9 eV. It is already over 1 at 0.3 eV, the lowest energy that is looked at, so no onset is given. A clear window, in which it stays under 1 just above the plasmon, is looked for only where the plasmon lies under 5 eV.", "At 633 nm, depending on the polarisation, it reflects 68% across c and 66% along c, a contrast of 2 points.", "Between 0.5 and 5 eV, a small sphere of it in water absorbs with its most prominent peak at 3.92 eV, where its cross-section for each volume is 107 μm² per μm³ and ε is −2.2 + 2.4i for the polarisation that absorbs most. The sphere's plasmon needs ε₁ near −3.5 and a small ε₂.", "From 4.98 eV to 5.64 eV, ε₁ is negative for one polarisation and positive for another, and that is the widest of several such stretches. But to count as hyperbolic it has to be larger in size than ε₂ in both, and no such range is 0.05 eV wide. Within that stretch it comes nearest at 5.27 eV, where ε is −0.26 + 1.7i across c and 0.25 + 1.7i along c."]}, "run_times": {"this_property": ["r²SCAN single point with independent-particle optics (5 atoms, 250 k-points, 120 bands, k·p interpolation between the k-points): 54 s on 4 vCPUs (AMD EPYC)."]}}